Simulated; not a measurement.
{"formula": "Lu7Pd2Te2", "space_group": "Imm2", "property": "electric field gradients and quadrupole couplings", "method": {"name": "r²SCAN", "program": "our DFT code", "known_error": "In our tests on 74 crystals, 83 quadrupole couplings of various elements lay typically 10% from the measured ones, and within 25% four times in five, though small ones can be far off."}, "notes": ["The gradients are for atoms at rest. Vzz is the tensor's principal value of largest size. A coupling is the size of eQVzz/h, for the isotope's tabulated quadrupole moment Q (Stone, IAEA, INDC(NDS)-0833, 2021). A site's number counts its element's sites in the structure's order.", "Spin–orbit coupling is left out, which can move the gradients at and beside Lu and Te. In our tests it moved some heavy elements' by next to nothing, and Bi's in Bi₂Se₃ by over half.", "The gradient at Pd is what is left of large parts that cancel. In our repeats of gradients over 0.3 × 10²¹ V/m² that passed our other checks, our DFT code's and VASP's sizes differed by over a quarter at 3 of 36 sites of Pd and 12 of 55 of Pt."], "caution": "Some of these results are doubtful; see the notes after them.", "values": {"sites": {"Lu1": {"Vzz_1e21_V_per_m2": 15.9, "asymmetry": 0.05, "Vzz_axis": "along c (towards a neighbouring Te)", "isotope": "175Lu", "quadrupole_coupling_size_MHz": 1341, "highest_NQR_line_MHz": 287}, "Lu2": {"Vzz_1e21_V_per_m2": 10.6, "asymmetry": 0.6, "Vzz_axis": "along c", "isotope": "175Lu", "quadrupole_coupling_size_MHz": 896, "highest_NQR_line_MHz": 185}, "Lu3": {"Vzz_1e21_V_per_m2": 14.2, "asymmetry": 0.26, "Vzz_axis": "at 66° to its shortest bond (to Pd)", "isotope": "175Lu", "quadrupole_coupling_size_MHz": 1202, "highest_NQR_line_MHz": 256}, "Lu4": {"Vzz_1e21_V_per_m2": 3.2, "asymmetry": 0.02, "Vzz_axis": "at 77° to its shortest bond (to Pd)", "isotope": "175Lu", "quadrupole_coupling_size_MHz": 270, "highest_NQR_line_MHz": 57.9}, "Pd": {"Vzz_1e21_V_per_m2": 10.5, "asymmetry": 0.35, "isotope": "105Pd", "quadrupole_coupling_size_MHz": 167, "highest_NQR_line_MHz": 49.0}, "Te1": {"Vzz_1e21_V_per_m2": -10.3, "asymmetry": 0.12}, "Te2": {"Vzz_1e21_V_per_m2": -3.6, "asymmetry": 0.25}}}, "structure": {"cell": {"a": 3.888, "b": 15.203, "c": 9.466}, "sites": [["Lu", "2a", 0, 0, 0], ["Lu", "4d", 0, 0.1306, 0.4135], ["Lu", "4d", 0, 0.3162, 0.6239], ["Lu", "4d", 0, 0.3569, 0.2664], ["Pd", "4d", 0, 0.2369, 0.9303], ["Te", "2a", 0, 0, 0.6585], ["Te", "2b", 0, 0.5, 0.7635]], "relaxed_in": "r²SCAN", "starting_structure": "a measured one from the Crystallography Open Database"}, "ground_state": {"method": "r²SCAN", "program": "our DFT code", "energy_above_hull_meV_per_atom": 0, "magnetic_order": "none"}, "notes_on_the_results": {"notes": ["At Pd, Te1 and Te2, a coarser mesh of k-points may change the gradient by up to a quarter, or by 0.04 × 10²¹ V/m² where it is small."]}, "run_times": {"this_property": ["Our DFT code, r²SCAN single point with electric field gradients (11 atoms, 864 k-points): 68 s on 16 vCPUs (AMD EPYC).", "Our DFT code, r²SCAN single point with electric field gradients (11 atoms, 320 k-points): 2.4 min on 4 vCPUs (AMD EPYC).", "Together these used 28 vCPU-minutes."]}}